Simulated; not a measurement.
{"step": "CH2CHCCH* → CHCHCCH* + H*", "face": "NiSi(010)", "about": "Part of a network of reactions for the thermal atomic layer deposition of NiSi on itself. The slab was cut from the crystal at rev-vdW-DF2's lattice (a = 5.156, b = 3.364, c = 5.600 Å), and is 6.7 Å thick, with its lowest 40% of atoms held and Ni and Si outermost. In rev-vdW-DF2 its surface energy is 16% above that of the lowest face that was tried, (111), at chemical potentials midway between those of the film's equilibria with its two neighbouring solids. In rev-vdW-DF2's tests of this slab with Cl, CO and an adatom, a finer k-mesh than the energies' moved an energy of adsorption by up to 0.01 eV (0.9%), a wider cell (where the site was the same) by 0.05 eV (3.9%), and more held layers by 0.03 eV (2.3%), where the percentages are of those energies' mean size. Large adsorbates in the wide cell also shift the top atoms sideways, by up to 0.5 Å, which those tests don't cover. ", "method": "Plane-wave PAW DFT in our DFT code. rev-vdW-DF2 made the structures and vibrations, from starts that learned potentials proposed, and r²SCAN+rVV10, optB88-vdW and RPBE are single points on those structures. optB88-vdW is close kin to rev-vdW-DF2, so their agreement shows little, and RPBE has no dispersion, so it binds large fragments too weakly. A star marks what is adsorbed. Each fragment is alone in its cell on a clean face, where a film that grows is crowded and rough. Energies are electronic, with no zero-point energy unless they say so. The slab is Ni40Si40, with its lowest 32 atoms held, in a cell of 1.16 nm² by 22.5 Å, with a dipole correction. Its k-mesh is 2×2 shifted for structures and 3×3 shifted for energies, which are extrapolated from a Gaussian smearing of 0.2 eV. Each energy had a search for lower electronic states. rev-vdW-DF2's also tested for a magnet, and the other methods have spin only where it found one. Wavenumbers are with the slab held still, so by the reduced mass the stretch of a bond to one of its atoms is too low, by up to about half where that atom is much the lighter. Reactants and products are each at their lowest found, and apart, from runs that aren't among those timed here. Free molecules and solids were relaxed in rev-vdW-DF2 too, in cells and meshes of their own, and each method has one cutoff for them and the slab. Atoms count as bonded within 1.22 times the sum of their covalent radii plus 0.1 Å, and hollows of different stacking aren't told apart.", "search": "The learned potential PET-MAD began 18 scans and 40 guesses with the bonds half made, and refined the lowest, which it also tried at 24 other places. Another learned potential climbed from 32 copies of the lowest tops. DFT tried 2 of the lowest paths, and a lower one may exist. Moves between sites and conformers are taken to be faster than the step. One calculator jumped between all these structures, which is the likely cause of any warning on its trajectory's energy.", "known_errors": ["Against 15 barriers of small molecules on Ru, Rh, Ir and NiAl, derived from measurements (three are those of functionals that match molecular beams, one of them RPBE), the mean absolute error was 0.41 eV (46% of the mean size) in rev-vdW-DF2, 0.50 (55%) in r²SCAN+rVV10, 0.35 (39%) in optB88-vdW and 0.16 (18%) in RPBE. On average rev-vdW-DF2 put the 7 from the gas 0.56 eV (77%) too low, the 5 splittings on the surface 0.29 eV (31%) too low and the 3 recombinations 0.28 eV (22%) too high. In rev-vdW-DF2, 29 differences between them of over 0.2 eV (0.87 on average) were 58% off, and 86% had the right sign. So rev-vdW-DF2 missed our pass mark (0.2 eV and 25%, with differences under 50% off and 85% right in sign). RPBE met it. Trends between faces are barely tested. No measured case had a halogen, a precursor or a large ligand, or was on Mo or a silicide.", "A random 162 steps were searched again on PET-MAD alone, about three times as hard and from another seed. In rev-vdW-DF2 its top was over 0.1 eV lower (about 14% of a typical barrier) in 24, and that much higher in 11. Only 10 of the lower ones were converged saddles that lead to the products, and those were at most 0.5 eV lower.", "As a test of the program alone, VASP made r²SCAN+rVV10 single points on the same structures for 1099 steps of smaller fragments without spin. Its barriers differed from our DFT code's by a mean 0.004 eV (0.6% of their mean size), and by at most 0.03."], "outcome": "The top is a saddle that was converged on DFT's forces, with a negative curvature along its mode. DFT relaxations from its two sides gave the structures before and after it. Those could stop at 0.05 eV/Å, so either may be a shelf and no true minimum.", "top_above_the_reactants_eV": {"rev-vdW-DF2": 0.99, "r²SCAN+rVV10": 1.01, "optB88-vdW": 0.98, "RPBE": 0.99, "range": "0.03 eV, 3% of their mean size (0.03 eV without RPBE)"}, "top_above_the_free_molecule_eV": {"rev-vdW-DF2": -2.47, "r²SCAN+rVV10": -2.91, "optB88-vdW": -2.34, "RPBE": -1.28, "range": "1.63 eV, 72% of their mean size (0.57 eV without RPBE)", "signs": "agree"}, "reaction_energy_eV": {"rev-vdW-DF2": 0.12, "r²SCAN+rVV10": -0.01, "optB88-vdW": 0.04, "RPBE": 0.04, "range": "0.13 eV, of values near zero (0.13 eV without RPBE)", "signs": "too near zero to tell"}, "rates": {"about": "By transition-state theory, at kT/h over the highest in free energy of the top and the two sides, with no tunnelling, diffusion or count of equivalent paths. Where two fragments meet, a constant is per site, and is to be multiplied by both coverages. The adsorbate's atoms vibrate harmonically on a rigid slab, with imaginary modes and those under 50 cm⁻¹ raised to that, which understates the entropy of what is loosely bound.", "°C": [200, 300, 400], "forward": {"rev-vdW-DF2_zero_point_change_to_the_top_eV": -0.18, "rev-vdW-DF2_prefactor_over_the_top_at_300_°C_per_s": "9.9e+12", "log10_rate_constant_per_s": {"rev-vdW-DF2": [4.3, 5.9, 7.0], "r²SCAN+rVV10": [4.1, 5.7, 6.9], "optB88-vdW": [4.4, 6.0, 7.1], "RPBE": [4.3, 5.9, 7.0], "range": [0.3, 0.3, 0.2], "range_without_RPBE": [0.3, 0.3, 0.2]}}, "backward": {"rev-vdW-DF2_zero_point_change_to_the_top_eV": -0.09, "rev-vdW-DF2_prefactor_over_the_top_at_300_°C_per_s": "5.2e+12", "log10_rate_constant_per_s": {"rev-vdW-DF2": [4.4, 5.9, 6.9], "r²SCAN+rVV10": [2.8, 4.6, 5.8], "optB88-vdW": [3.6, 5.3, 6.4], "RPBE": [3.5, 5.2, 6.3], "range": [1.6, 1.3, 1.1], "range_without_RPBE": [1.6, 1.3, 1.1]}}, "from_the_gas": {"about": "Of an ideal gas that is trapped at every collision, and then either leaves or takes this step, on 15 sites a nm².", "collisions_per_site_and_s_at_10_Pa": [11000.0, 10000.0, 9400.0], "log10_chance_per_collision": {"rev-vdW-DF2": [0.0, 0.0, 0.0], "r²SCAN+rVV10": [0.0, 0.0, 0.0], "optB88-vdW": [0.0, 0.0, 0.0], "RPBE": [0.0, 0.0, 0.0], "range": [0.0, 0.0, 0.0], "range_without_RPBE": [0.0, 0.0, 0.0]}}}, "in_rev-vdW-DF2": {"apart": {"CH2CHCCH*": "C to 1 Ni and 1 Si (×2); C to 1 Ni; C to 1 Si", "CHCHCCH*": "C to 1 Ni and 1 Si; C to 1 Si (×2)", "H*": "H to 1 Si"}, "along_the_path": {"before": {"eV_against_the_top_on_the_structures_mesh": -0.84, "parting_C6–H8_Å": 1.1, "bonded": "C to 1 Ni and 1 Si; C to 1 Si (×2)"}, "top": {"eV_against_the_top_on_the_structures_mesh": 0.0, "parting_C6–H8_Å": 1.64, "bonded": "C to 1 Ni and 1 Si; C to 1 Si (×2); H to 1 Ni"}, "after": {"eV_against_the_top_on_the_structures_mesh": -0.32, "parting_C6–H8_Å": 2.63, "bonded": "C to 1 Ni and 1 Si; C to 1 Si (×2); H to 1 Ni and 1 Si"}}, "at_the_top": {"bonds_to_the_slab_Å": {"C1–Si(s)": [1.86], "C1–Ni(s)": [2.18], "C3–Si(s)": [1.93], "C6–Si(s)": [1.92], "H8–Ni(s)": [1.63]}, "own_bonds_Å": {"C1–H2": 1.1, "C1–C3": 1.4, "C3–C4": 1.43, "C4–H5": 1.1, "C4–C6": 1.39, "C6–H7": 1.1}, "bader_charge_e": -2.08, "bader_charges_e": {"C1": -0.79, "H2": 0.05, "C3": -0.67, "C4": -0.01, "H5": 0.04, "C6": -0.68, "H7": 0.04, "H8": -0.07}, "work_function_eV": {"clean": 5.01, "with_it": 4.57}, "d_band_centre_of_the_bonded_atoms_when_clean_eV": -1.77, "largest_move_of_a_slab_atom_Å": 0.15, "wavenumbers_cm-1": "681i 191 234 308 341 417 457 530 561 631 683 735 796 825 960 1010 1108 1175 1257 1347 1410 3007 3007 3028", "structure_Å": "C1 0.00 0.00 1.49; H2 0.53 -0.25 2.42; C3 -0.58 1.27 1.35; C4 -0.51 2.38 2.25; H5 -0.38 2.19 3.33; C6 -0.71 3.66 1.76; H7 -0.77 4.48 2.49; H8 -2.18 3.51 1.06; Si(s) 0.07 -1.12 0.01; Ni(s) 1.44 0.73 0.03; Si(s) -1.88 1.54 -0.05; Si(s) 0.05 4.11 0.06; Ni(s) -3.37 3.25 -0.03"}}, "notes": ["No barrier was sought between the gas and its adsorbed state."], "run_times": ["a search for a fragment's poses with the learned potential PET-MAD (88 atoms): 636 s on 16 vCPUs (AMD EPYC).", "a search for a step's saddles with the learned potential PET-MAD (88 atoms): 1,203 s on 16 vCPUs (AMD EPYC).", "rev-vdW-DF2 search for a saddle and its ends in our DFT code, with the learned potential PET-MAD choosing the steps (88 atoms): 1,447 s on 16 vCPUs (Intel Xeon).", "rev-vdW-DF2 relaxation of a slab in our DFT code (80 atoms): 40 s on 16 vCPUs (Intel Xeon).", "rev-vdW-DF2 single point on a slab in our DFT code, with a search for lower electronic states, 3 runs (80 to 88 atoms): 25 to 444 s each on 16 vCPUs (AMD EPYC, Intel Xeon).", "r²SCAN+rVV10 single point on a slab in our DFT code, with a search for lower electronic states, 2 runs (80 to 88 atoms): 214 to 243 s each on 16 vCPUs (AMD EPYC, Intel Xeon).", "optB88-vdW single point on a slab in our DFT code, with a search for lower electronic states, 2 runs (80 to 88 atoms): 48 to 69 s each on 16 vCPUs (AMD EPYC, Intel Xeon).", "RPBE single point on a slab in our DFT code, with a search for lower electronic states, 2 runs (80 to 88 atoms): 28 to 92 s each on 16 vCPUs (AMD EPYC, Intel Xeon).", "searches for saddles and their ends with a learned potential, and not DFT (88 atoms): 20 s on one shared H100.", "rev-vdW-DF2 force constants of an adsorbate by finite differences in our DFT code, 2 runs (88 atoms): 289 to 472 s each on 16 vCPUs (AMD EPYC)."]}